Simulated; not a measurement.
{"formula": "RbFeBr3", "space_group": "C2/c", "property": "Bader charges", "method": {"name": "r²SCAN+U+rVV10 (U = 2.5 eV on Fe), with Bader's analysis of the density", "program": "our DFT code", "known_error": "In our tests on over 100 crystals, our DFT code's and VASP's mean charges of an element differed by 0.01 e in the median, and by about 0.3 e at most, in perchlorates, where our DFT code's match a calculation with all the electrons."}, "notes": ["A Bader charge is not an oxidation state: in a salt it's usually smaller, and in an alloy it also counts how the atoms share the space.", "Our own script averages the atoms' charges, and gives any maximum of the density on a bond between two like atoms of a non-metal or metalloid to those atoms.", "The remaining notes are on the crystal's structure and ground state.", "In our tests on five chlorides and bromides, the gap in r²SCAN with a U was up to 1.5 eV too narrow.", "r²SCAN+U+rVV10 can choose the wrong magnetic order, or give one to a crystal that really has none.", "With a U, an order of the d orbitals can distort a crystal far more than it really does."], "values": {"mean_charges_e": {"Rb": 0.87, "Fe": 1.23, "Br": -0.7}, "mean_basin_volumes_Å3": {"Rb": 29.2, "Fe": 11.5, "Br": 35.9}}, "structure": {"cell": {"a": 7.338, "b": 12.854, "c": 6.316, "beta": 94.09}, "sites": [["Rb", "4e", 0, 0.3283, 0.25], ["Fe", "4a", 0, 0, 0], ["Br", "4e", 0, 0.8337, 0.25], ["Br", "8f", 0.2495, 0.0807, 0.2829]], "relaxed_in": "r²SCAN+U+rVV10 (U = 2.5 eV on Fe)", "starting_structure": "a calculated one, made by putting other elements into a structure from the Materials Project or the Crystallography Open Database and relaxing it with the learned potential PET-OMat"}, "ground_state": {"method": "r²SCAN+U+rVV10", "program": "our DFT code", "energy_above_hull_meV_per_atom": 0, "magnetic_order": "antiferromagnetic"}, "notes_on_the_results": {"notes": ["The remaining notes are on the crystal's structure and ground state.", "The crystal's relaxation began in space group P6_3/mmc with 10 atoms in the primitive cell, and didn't keep that symmetry."]}, "run_times": {"this_property": ["Our DFT code, r²SCAN+U+rVV10 single point with Bader charges (20 atoms, 64 k-points, spin-polarised): 33 s on 16 vCPUs (Intel Xeon)."]}}